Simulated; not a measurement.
{"formula": "CaSc2Pd9", "space_group": "P4/mmm", "property": "Bader charges", "method": {"name": "r²SCAN, with Bader's analysis of the density", "program": "our DFT code", "known_error": "In our tests on over 100 crystals, our DFT code's and VASP's mean charges of an element differed by 0.01 e in the median, and by about 0.3 e at most, in perchlorates, where our DFT code's match a calculation with all the electrons."}, "notes": ["A Bader charge is not an oxidation state: in a salt it's usually smaller, and in an alloy it also counts how the atoms share the space.", "Our own script averages the atoms' charges, and gives any maximum of the density on a bond between two like atoms of a non-metal or metalloid to those atoms.", "Electrons between the atoms, as in an electride, count as an atom's unless the density has a maximum there."], "structure": {"cell": {"a": 4.015, "c": 12.031}, "sites": [["Ca", "1a", 0, 0, 0], ["Sc", "2g", 0, 0, 0.3361], ["Pd", "1c", 0.5, 0.5, 0], ["Pd", "2e", 0, 0.5, 0.5], ["Pd", "2h", 0.5, 0.5, 0.3376], ["Pd", "4i", 0, 0.5, 0.1768]], "relaxed_in": "r²SCAN", "starting_structure": "a calculated one from the Alexandria database"}, "values": {"mean_charges_e": {"Ca": 1.33, "Sc": 1.67, "Pd": -0.52}, "mean_basin_volumes_Å3": {"Ca": 11.3, "Sc": 9.9, "Pd": 18.1}}, "ground_state": {"method": "r²SCAN", "program": "our DFT code", "energy_above_hull_meV_per_atom": 17, "magnetic_order": "none"}, "run_times": {"this_property": ["Our DFT code, r²SCAN single point with Bader charges (12 atoms, 432 k-points): 32 s on 4 vCPUs (AMD EPYC)."]}}